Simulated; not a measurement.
{"formula": "Y3Cu4Zn2", "space_group": "Amm2", "property": "relaxed structure and formation energy", "method": {"name": "r²SCAN", "program": "dft", "known_error": "On alloys and other crystals with few anions or none in our tests, it missed measured formation enthalpies by 0.05 eV per atom and volumes by 1.5% on average. Its competing phases and elements may have used any of our builds. Put on one zero, their energies agreed within 0.13 meV per atom in nine of ten, but about one magnetic run in fifty ended in another state."}, "notes": ["A learned potential took the relaxation's first steps, and DFT finished it. No distortion of lower symmetry was looked for, except any that an order of spins or orbitals brings, so the crystal may be unstable against one.", "The hull is built from a list of measured and predicted phases of these elements, in the same method. Most of those were relaxed by a learned potential and then loosely by DFT, which in a few left the potential's cell as it was.", "In our tests the cohesive energies of 22 transition metals missed by 0.4 eV per atom on average, and a compound carries its elements' errors in proportion.", "The states at the Fermi level are averaged over about 0.1 eV.", "A label such as Y1 counts that element's sites, in the structure's order.", "The formation energy is relative to hcp Y (ferromagnetic in r²SCAN, unlike the real metal; the moments lower that metal by about 40 meV per Y atom), fcc Cu and hcp Zn.", "Our list of phases has no other structure of this formula, so none was compared."], "structure": {"cell": {"a": 3.84, "b": 12.182, "c": 7.022}, "sites": [["Y", "2a", 0, 0, 0], ["Y", "4d", 0, 0.2024, 0.3748], ["Cu", "2a", 0, 0, 0.5834], ["Cu", "2b", 0.5, 0, 0.3438], ["Cu", "4e", 0.5, 0.1673, 0.0793], ["Zn", "4e", 0.5, 0.1184, 0.7002]], "relaxed_in": "r²SCAN", "before_relaxation": {"source": "a guess, made by putting other elements into another crystal's structure, and relaxing or resizing it with learned potentials", "space_group": "Amm2", "cell": {"a": 3.793, "b": 12.251, "c": 7.1}, "sites": [["Y", "2a", 0, 0, 0], ["Y", "4d", 0, 0.2021, 0.3767], ["Cu", "2a", 0, 0, 0.5852], ["Cu", "2b", 0.5, 0, 0.3415], ["Cu", "4e", 0.5, 0.1672, 0.0812], ["Zn", "4e", 0.5, 0.1202, 0.7036]]}}, "values": {"formation_energy_eV_per_atom": -0.29, "energy_above_hull_meV_per_atom": 24, "cohesive_energy_eV_per_atom": 3.72, "band_gap_eV": 0.0, "states_at_fermi_level_per_eV_per_atom": 0.64, "unenhanced_sommerfeld_coefficient_mJ_per_K2_per_mol_of_atoms": 1.52, "density_g_per_cm3": 6.59, "volume_Å3_per_atom": 18.25, "magnetic_order": "none", "dimensions_of_bonding": 3, "is_polar": true, "nearest_neighbours_Å": {"Cu–Zn": 2.54, "Cu–Cu": 2.55, "Y–Cu": 2.86}, "neighbours": {"Y1": "7 Cu (4 at 2.86, 1 at 2.93 and 2 at 3.08 Å), 4 Zn at 3.19 Å and 2 Y at 3.61 Å", "Y2": "7 Cu (2 at 2.86, 3 at 2.87 and 2 at 3.13 Å), 4 Zn at 3.15 Å and 6 Y at 3.61 to 3.84 Å", "Cu1": "4 Zn at 2.54 Å, 2 Cu at 2.55 Å and 3 Y (2 at 2.87 and 1 at 2.93 Å)", "Cu2": "4 Cu (2 at 2.55 and 2 at 2.76 Å), 2 Zn at 2.89 Å and 6 Y (2 at 3.08 and 4 at 3.13 Å)", "Cu3": "2 Zn at 2.73 and 2.74 Å, 1 Cu at 2.76 Å and 6 Y (4 at 2.86 and 2 at 2.87 Å)", "Zn": "5 Cu at 2.54 to 2.89 Å, 1 Zn at 2.89 Å and 6 Y (4 at 3.15 and 2 at 3.19 Å)"}, "lowest_mixture_of_other_formulas": [{"formula": "YCu2", "space_group": "Imma", "share_of_atoms": 0.667, "formation_energy_eV_per_atom": -0.244, "structure_is_from": "the Materials Project"}, {"formula": "YZn2", "space_group": "Imma", "share_of_atoms": 0.333, "formation_energy_eV_per_atom": -0.453, "structure_is_by_analogy": true}], "energy_above_that_mixture_meV_per_atom": 24}, "notes_on_the_results": {"notes": ["The relaxed crystal is itself among the listed phases, one built by analogy with a form of Y₃Au₄Zn₂.", "No lower state came from starting with parallel or opposed spins."]}, "run_times": {"relaxation_and_ground_state": ["The learned potential PET-MAD, first guess at the structure, which DFT may not use (9 atoms): 11 s on 4 vCPUs (AMD EPYC).", "r²SCAN single point, 10 runs (9 atoms): from 13 s (180 k-points, light settings) to 36 s (180 k-points, spin-polarised, light settings) on 4 vCPUs (AMD EPYC), summing to 4.0 min.", "r²SCAN single point, 4 runs (18 atoms, spin-polarised, light settings): from 20 s (90 k-points) to 30 s (112 k-points) on 16 vCPUs (AMD EPYC), summing to 92 s.", "r²SCAN relaxation, 2 runs (9 atoms): 10 s (224 k-points, 4 steps) and 24 s (528 k-points, 5 steps) on 16 vCPUs (AMD EPYC).", "r²SCAN single point with band energies (9 atoms, 300 k-points, bands at 226 k-points): 16 s on 16 vCPUs (AMD EPYC).", "Together these used 55 vCPU-minutes."]}}